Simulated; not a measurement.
{"formula": "CsZn4(BO3)3", "space_group": "P2/c", "property": "lattice thermal conductivity", "of": {"temperature_K": 600}, "method": {"name": "the phonons' Boltzmann equation with three-phonon, four-phonon and isotope scattering, and wave-like tunnelling between branches, on forces from r²SCAN", "program": "The DFT code, phono3py 4.13 and FourPhonon 1.3, with our own scripts for the force constants", "known_error": "In our test of r²SCAN near 300 K on 7 crystals with such strongly damped phonons, it was typically a factor of 1.4 from the measured value, and mostly too low."}, "notes": ["The crystal is taken as perfectly ordered, and any mixing of its elements on one kind of site, as in a solid solution, would usually lower the conductivity, and greatly if their masses differ widely.", "The conductivity is a mean over directions, for the perfect lattice as it is at 0 K, whether or not that survives to this temperature.", "The force constants were fitted to the forces in 70 randomly displaced supercells, with Born charges found by perturbation theory with r²SCAN.", "The strongest bonds set the cubic forces' share, which says little of a loosely held atom.", "The carriers' medians are weighted by the heat that each mode carries, and that of the free path needn't be the product of the other two. These medians follow whichever modes still carry the heat, so more scattering can raise them.", "Branches are counted from the lowest at each wavevector.", "The phonons' mesh has 135 wavevectors, and a listed mode's share of the heat is that of all its equivalent wavevectors together. The modes nearest Γ also stand for the longer waves that the mesh misses, so their shares, and those of the lowest frequencies, depend on the mesh. The four-phonon rates are sampled at random, so the lifetime and share of a mode that is scattered mostly that way can be far off.", "Tunnelling between branches is in the conductivity, and is left out of the shares of the heat and of the medians.", "An element's sites are numbered in the order in which the structure lists them.", "Wavevectors q are in the reciprocal axes of the conventional cell.", "The remaining notes are on the crystal's structure and ground state.", "The gap in r²SCAN is typically 20 to 30% too narrow, by our tests."], "caution": "Some of these results are doubtful; see the notes after them.", "structure": {"cell": {"a": 6.859, "b": 5.015, "c": 12.951, "beta": 92.51}, "sites": [["Cs", "2e", 0, 0.24, 0.25], ["Zn", "4g", 0.212, 0.3333, 0.5609], ["Zn", "4g", 0.4867, 0.1468, 0.1263], ["B", "2f", 0.5, 0.6517, 0.25], ["B", "4g", 0.193, 0.1534, 0.958], ["O", "2f", 0.5, 0.3753, 0.25], ["O", "4g", 0.044, 0.2482, 0.8981], ["O", "4g", 0.271, 0.1017, 0.4426], ["O", "4g", 0.2769, 0.2981, 0.04], ["O", "4g", 0.4055, 0.2107, 0.6707]], "relaxed_in": "r²SCAN", "starting_structure": "a calculated one from the Materials Project"}, "values": {"conductivity_W_per_m_K": 1.0, "conductivity_by_axis_W_per_m_K": {"a": 0.89, "b": 1.3, "c": 0.89}, "principal_conductivities_W_per_m_K": [0.71, 1.1, 1.3], "isotopically_pure_conductivity_W_per_m_K": 1.0, "conductivity_in_100_nm_grains_W_per_m_K": 0.96, "conductivity_by_axis_within_one_100_nm_grain_W_per_m_K": {"a": 0.84, "b": 1.2, "c": 0.81}, "frequency_below_which_heat_is_carried_in_100_nm_grains_cm-1": {"50%": 44, "90%": 138}, "percent_of_heat_by_the_lowest_three_branches_in_100_nm_grains": 58, "lattice_thermal_diffusivity_mm2_per_s": 0.38, "isochoric_heat_capacity_MJ_per_m3_K": 2.74, "heat_carriers": {"median_free_path_nm": 8.6, "median_speed_km_per_s": 2.0, "median_lifetime_ps": 3.6, "percent_of_heat_capacity_that_carries_half_the_heat": 0.5}, "frequency_below_which_heat_is_carried_cm-1": {"50%": 42, "90%": 122}, "percent_of_heat_by_frequency_cm-1": {"0 to 25": 20, "25 to 50": 43, "50 to 75": 13, "75 to 100": 9, "100 to 125": 4, "125 to 150": 2, "150 to 175": 1, "175 to 200": 1, "200 to 225": 1, "225 to 250": 1, "over 250": 4}, "percent_of_heat_by_branch": {"1": 27, "2": 25, "3": 10, "4": 5, "5": 2, "6": 2, "7 to 102": 29}, "modes_that_carry_the_most_heat": [{"branch": 1, "at": "q = (0, 1/9, 0)", "equivalent_wavevectors": 2, "frequency_cm-1": 16, "speed_km_per_s": 2.1, "lifetime_ps": 32, "percent_of_heat": 4.8}, {"branch": 2, "at": "q = (0, 1/9, 1/3)", "equivalent_wavevectors": 4, "frequency_cm-1": 33, "speed_km_per_s": 2.4, "lifetime_ps": 11, "percent_of_heat": 4.8}, {"branch": 2, "at": "q = (1/5, 1/9, 0)", "equivalent_wavevectors": 4, "frequency_cm-1": 35, "speed_km_per_s": 2.6, "lifetime_ps": 7.6, "percent_of_heat": 4.1}, {"branch": 1, "at": "q = (0, 1/9, 1/3)", "equivalent_wavevectors": 4, "frequency_cm-1": 24, "speed_km_per_s": 2.1, "lifetime_ps": 13, "percent_of_heat": 4.0}, {"branch": 2, "at": "q = (0, 0, 1/3)", "equivalent_wavevectors": 2, "frequency_cm-1": 26, "speed_km_per_s": 2.9, "lifetime_ps": 9.2, "percent_of_heat": 3.7}, {"branch": 3, "at": "q = (1/5, 0, 0)", "equivalent_wavevectors": 2, "frequency_cm-1": 45, "speed_km_per_s": 4.6, "lifetime_ps": 3.1, "percent_of_heat": 3.5}, {"branch": 1, "at": "q = (0, 0, 1/3)", "equivalent_wavevectors": 2, "frequency_cm-1": 21, "speed_km_per_s": 2.4, "lifetime_ps": 12, "percent_of_heat": 3.3}, {"branch": 2, "at": "q = (0, 1/9, 0)", "equivalent_wavevectors": 2, "frequency_cm-1": 23, "speed_km_per_s": 3.0, "lifetime_ps": 8.9, "percent_of_heat": 2.9}], "heat_capacity_weighted_anharmonic_linewidth_percent_of_frequency": 7.4, "that_linewidth_without_four_phonon_scattering_percent": 4.3, "cubic_forces_at_classical_thermal_displacements_percent_of_harmonic": 22, "four_phonon_percent_of_heat_carrying_phonons_scattering": 34, "tunnelling_percent_of_conductivity": 44}, "ground_state": {"method": "r²SCAN", "program": "dft", "energy_above_hull_meV_per_atom": 2, "magnetic_order": "none"}, "notes_on_the_results": {"notes": ["The direction of the lowest principal value lies 44° from a.", "The conductivity would be 34% higher without four-phonon scattering, and unchanged in the relaxation-time approximation.", "Our own correction for the longest sound waves, which phono3py's mesh samples poorly, gives 11% of the conductivity.", "The grains' walls are taken to scatter every phonon. The conductivity in grains includes 0.46 W/(m K) of tunnelling, which was calculated again with the walls' scattering added to the modes' widths. The values by axis within one grain include tunnelling.", "Tunnelling isn't calculated again for the mean values without four-phonon scattering and with one isotope of each element, but is held at 0.46 W/(m K).", "By the fitted force constants, the lowest optical mode at Γ is 50 cm⁻¹, moving the atoms mostly along b, with 87% of its kinetic energy on Cs; and the lowest mode of the waves that double the cell, at q = (0, 0, 1/2), is 30 cm⁻¹, moving the atoms mostly along a, with 44% of its kinetic energy on Zn (23% on Zn1 and 21% on Zn2), 27% on Cs and 24% on O. Under 40 cm⁻¹ the fit can be off by tens of cm⁻¹, and can hide a weak instability. A mode can be low because its atoms are heavy, so these shares needn't show which atom is held most loosely.", "At 600 K its phonons are strongly damped. Heat then also shifts their frequencies, which is left out, and can change the value by a third or more.", "A separate calculation of its harmonic spectrum, by frozen waves, found no imaginary mode at its own wavevectors."]}, "run_times": {"this_property": ["Drawing of randomly displaced supercells: 4 s on 4 vCPUs (AMD EPYC).", "r²SCAN single point, 74 runs: from 6 s (102 atoms, 2 k-points) to 44 s (170 atoms, 2 k-points) on 16 vCPUs, summing to 18 min.", "r²SCAN DFPT permittivity and Born charges with their ground state (34 atoms, 24 k-points, further k-points of its own for the field's response): 34 s on 16 vCPUs (AMD EPYC).", "phono3py and FourPhonon, phonon Boltzmann transport with three-phonon scattering and randomly sampled four-phonon processes, after a fit of force constants to given forces (34 atoms, 135 three-phonon q-points): 14 min on 16 vCPUs (AMD EPYC).", "Together these used 8.8 vCPU-hours."]}}